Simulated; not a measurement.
{"formula": "Ba2GeSe2S2", "space_group": "P2_1/m", "property": "Seebeck coefficient against doping and temperature", "of": {"carriers": "electrons"}, "method": {"name": "Boltzmann equation at a constant relaxation time, on HSE06's bands with spin–orbit coupling, as our own script fitted them to its levels and r²SCAN's", "program": "The DFT code and BoltzTraP2 26.3.1", "known_error": "In our only tests with gaps over 1 eV in r²SCAN, on three oxides and TiCoSb, whose gaps reach 2.2 eV, it fell short of all 14 measured coefficients, typically by a third. Our checks add no k-points between the lines that a note describes, so a value can occasionally be off by several times what they show, above all where many bands cross near an edge, as in a supercell."}, "notes": ["Each mass is that of one parabolic band with as many electrons and the same conductivity or Seebeck coefficient.", "The values without an axis are for grains of all orientations side by side. In so low a symmetry the axes are the conductivity's principal ones, which are found anew at each doping and temperature.", "While one sign of carrier conducts, the coefficient depends on how the relaxation time changes with energy, and not on its length. The second set of values has scattering in proportion to the density of states, which in doped crystals missed measurements by more, nearly always falling short, and sometimes had the wrong sign.", "The highest power factor is sought among the dopings of 10¹⁷ to 10²¹ per cm³ that give the coefficient the carriers' own sign, and leave the Fermi level within 0.5 eV of the gap.", "Doping only moves the Fermi level in the static crystal's bands, which is crude at 10²¹ per cm³. Phonon drag and polarons are left out, and whether the crystal can be so doped or so heated isn't calculated.", "The remaining notes are on the crystal's structure and ground state.", "The gap in r²SCAN+rVV10 is typically 20 to 30% too narrow, by our tests."], "values": {"net_doping_per_cm3": [1e+18, 1e+19, 1e+20, 1e+21], "seebeck_coefficient_microvolt_per_K": {"300 K": [-442, -251, -106, -35], "600 K": [-560, -364, -187, -69], "900 K": [-631, -434, -246, -98]}, "seebeck_coefficient_with_scattering_by_density_of_states_microvolt_per_K": {"300 K": [-371, -181, -40, -5], "600 K": [-472, -276, -102, -18], "900 K": [-539, -342, -156, -34]}, "seebeck_coefficient_by_axis_microvolt_per_K": {"best conducting": {"300 K": [-447, -256, -111, -36], "600 K": [-566, -370, -193, -68], "900 K": [-635, -437, -249, -95]}, "second": {"300 K": [-443, -253, -105, -29], "600 K": [-558, -362, -184, -63], "900 K": [-625, -428, -239, -91]}, "third": {"300 K": [-411, -220, -77, -59], "600 K": [-531, -336, -168, -113], "900 K": [-632, -436, -258, -159]}}, "conductivity_over_relaxation_time_1e18_per_ohm_m_s": {"300 K": [0.046, 0.45, 3.8, 20], "600 K": [0.036, 0.35, 3.2, 20], "900 K": [0.028, 0.28, 2.6, 18]}, "conductivity_over_relaxation_time_by_axis_1e18_per_ohm_m_s": {"best conducting": {"300 K": [0.068, 0.67, 5.8, 35], "600 K": [0.055, 0.55, 5.0, 33], "900 K": [0.045, 0.45, 4.2, 30]}, "second": {"300 K": [0.056, 0.55, 4.7, 23], "600 K": [0.044, 0.43, 3.9, 22], "900 K": [0.034, 0.34, 3.1, 21]}, "third": {"300 K": [0.014, 0.13, 0.79, 3.1], "600 K": [0.0083, 0.08, 0.63, 3.6], "900 K": [0.0061, 0.06, 0.54, 4.1]}}, "fermi_level_above_the_conduction_band_bottom_eV": {"300 K": [-0.07, 0.0, 0.1, 0.3], "600 K": [-0.2, -0.08, 0.06, 0.29], "900 K": [-0.37, -0.19, 0.0, 0.27]}, "conductivity_mass_in_electron_masses": {"300 K": [0.61, 0.63, 0.75, 1.4], "600 K": [0.79, 0.8, 0.89, 1.4], "900 K": [0.99, 1.0, 1.1, 1.5]}, "seebeck_mass_in_electron_masses": {"300 K": [0.67, 0.69, 0.83, 1.2], "600 K": [0.84, 0.85, 0.93, 1.2], "900 K": [0.97, 0.97, 1.0, 1.2]}, "highest_power_factor_over_relaxation_time_1e10_W_per_m_K2_s": {"300 K": 4.2, "600 K": 12, "900 K": 20}, "doping_at_that_power_factor_per_cm3": {"300 K": 1e+20, "600 K": 2e+20, "900 K": 4e+20}, "seebeck_coefficient_at_that_power_factor_microvolt_per_K": {"300 K": -100, "600 K": -136, "900 K": -150}, "gap_of_these_bands_eV": 2.82}, "structure": {"cell": {"a": 6.955, "b": 6.854, "c": 8.992, "beta": 108.91}, "sites": [["Ba", "2e", 0.211, 0.25, 0.0464], ["Ba", "2e", 0.2632, 0.25, 0.5682], ["Ge", "2e", 0.7918, 0.25, 0.208], ["Se", "2e", 0.592, 0.25, 0.3745], ["Se", "2e", 0.6297, 0.25, 0.9336], ["S", "4f", 0.0013, 0.0031, 0.734]], "relaxed_in": "r²SCAN+rVV10", "starting_structure": "a calculated one from the Open Quantum Materials Database"}, "ground_state": {"method": "r²SCAN+rVV10", "program": "dft", "energy_above_hull_meV_per_atom": 0, "magnetic_order": "none"}, "notes_on_the_results": {"notes": ["The bands are r²SCAN's, corrected by a fit to HSE06's own levels at 36 k-points. Near the edges the fit misses a point that is left out of it by about 2 meV, on average.", "The bands have a gap of 2.82 eV, against a gap of 2.26 eV in r²SCAN with spin–orbit coupling.", "Within 0.3 eV of their bottom, the conduction bands have minima at Γ (one valley).", "The sums count the calculated bands' states within 1.2 eV of the band edges, with BoltzTraP2's limit on the Fermi function's argument (fd._FD_XMAX) set to 60. For the second set, our script finds the mean squared velocity at each energy in bins of 0.005 meV, on up to eight randomly shifted k-meshes.", "BoltzTraP2 interpolated the bands from 574 k-points that symmetry leaves distinct, and misses further points near the edges by about 1 meV. The crystal's lattice planes lie up to 8.5 Å apart, so each k-point near a band edge was put on a line of 12 across the zone, at right angles to those planes. As a check, the sums were repeated with lines of half as many, and with a Fourier series that is smoother from one line to the next, each time with other random shifts. That changes the given tables of Seebeck coefficients and conductivities by 2% or less, with a coefficient's size taken as at least 86 μV/K and at most 500."]}, "run_times": {"this_property": ["r²SCAN single point, 2 runs (14 atoms): 18 s (24 k-points) and 34 s (96 k-points) on 4 vCPUs (AMD EPYC).", "r²SCAN single point with band energies (14 atoms, 24 k-points, bands at 75 k-points): 13 s on 16 vCPUs (AMD EPYC).", "r²SCAN single point with band energies (14 atoms, 24 k-points, bands at 5 k-points): 20 s on 4 vCPUs (AMD EPYC).", "r²SCAN+SOC single point with band energies, 6 runs (14 atoms, 24 k-points): from 11 s (bands at 10 k-points) to 44 s (bands at 58 k-points) on 16 vCPUs (AMD EPYC), summing to 3.2 min.", "Gaussian-process model of a hybrid's correction to the bands, 3 runs: 2 s each on 4 vCPUs (AMD EPYC), summing to 6 s.", "HSE06+SOC single point with band energies, 3 runs (14 atoms, 12 k-points, light settings): from 68 s (bands at 12 k-points) to 71 s (bands at 9 k-points) on 32 vCPUs (AMD EPYC), summing to 3.5 min.", "r²SCAN+SOC single point with band energies, 4 runs (14 atoms, 24 k-points, bands at 98 k-points): 2.8 to 4.7 min each on 16 vCPUs (Intel Xeon), summing to 17 min.", "BoltzTraP2, band interpolation and Boltzmann transport, 3 runs (14 atoms, 12 bands): from 15 s (574 irreducible k-points) to 16 s (400 irreducible k-points) on 4 vCPUs (AMD EPYC), summing to 47 s.", "BoltzTraP2, band interpolation and search for valleys (14 atoms, 12 bands, 188 irreducible k-points): 3 s on 4 vCPUs (AMD EPYC).", "Together these used 7.4 vCPU-hours."]}}